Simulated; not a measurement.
{"formula": "KCu6P2", "space_group": "P4/mmm", "property": "Bader charges", "method": {"name": "r²SCAN, with Bader's analysis of the density", "program": "our DFT code", "known_error": "In our tests on over 100 crystals, our DFT code's and VASP's mean charges of an element differed by 0.01 e in the median, and by about 0.3 e at most, in perchlorates, where our DFT code's match a calculation with all the electrons."}, "notes": ["Sites are numbered by element in the order of the structure's list, and are given only where an element's atoms differ by 0.05 e or more.", "A Bader charge is not an oxidation state: in a salt it's usually smaller, and in an alloy it also counts how the atoms share the space.", "Our own script averages the atoms' charges, and gives any maximum of the density on a bond between two like atoms of a non-metal or metalloid to those atoms.", "Electrons between the atoms, as in an electride, count as an atom's unless the density has a maximum there."], "structure": {"cell": {"a": 4.072, "c": 8.848}, "sites": [["K", "1a", 0, 0, 0], ["Cu", "1b", 0, 0, 0.5], ["Cu", "1d", 0.5, 0.5, 0.5], ["Cu", "4i", 0, 0.5, 0.3342], ["P", "2h", 0.5, 0.5, 0.2242]], "relaxed_in": "r²SCAN", "starting_structure": "a calculated one from the Alexandria database"}, "values": {"mean_charges_e": {"K": 0.8, "Cu": 0.12, "P": -0.75}, "charges_of_unlike_sites_e": {"Cu1": -0.02, "Cu2": 0.13, "Cu3": 0.15}, "mean_basin_volumes_Å3": {"K": 20.9, "Cu": 12.8, "P": 24.7}}, "ground_state": {"method": "r²SCAN", "program": "our DFT code", "energy_above_hull_meV_per_atom": 21, "magnetic_order": "none"}, "run_times": {"this_property": ["Our DFT code, r²SCAN single point with Bader charges (9 atoms, 576 k-points): 32 s on 4 vCPUs (Intel Xeon)."]}}